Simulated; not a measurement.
{"formula": "LaMgZnAl", "space_group": "F-43m", "property": "plasma frequency and Fermi velocity", "method": {"name": "r²SCAN", "program": "The DFT code and BoltzTraP2 26.3.1", "known_error": "In our tests on 28 metals, its plasma frequencies missed the measured ones by 13% in the median and were mostly too high, most of all in the magnets Fe and FeSn, at 1.7 and 2.6 times the measured."}, "notes": ["BoltzTraP2 interpolated the bands from 1240 irreducible k-points. The sums over the Fermi surface are at 300 K, without spin–orbit coupling. The plasma frequency is Drude's, unscreened. All electrons are taken to have one mean free path λ, which isn't calculated. Correlations that make electrons heavier are left out."], "structure": {"cell": {"a": 7.131}, "sites": [["La", "4a", 0, 0, 0], ["Mg", "4b", 0.5, 0.5, 0.5], ["Zn", "4c", 0.25, 0.25, 0.25], ["Al", "4d", 0.75, 0.75, 0.75]], "relaxed_in": "r²SCAN", "starting_structure": "a calculated one from the Alexandria database"}, "values": {"plasma_frequency_eV": 3.89, "rms_fermi_velocity_1e5_m_per_s": 6.69, "resistivity_times_mean_free_path_1e-16_ohm_m2": 23.2}, "ground_state": {"method": "r²SCAN", "program": "dft", "energy_above_hull_meV_per_atom": 97, "magnetic_order": "none"}, "notes_on_the_results": {"notes": ["On their own k-mesh, these sums have 0.29 states per eV and atom at the Fermi level."]}, "run_times": {"this_property": ["r²SCAN single point with band energies, 8 runs (4 atoms, 8×8×8 k-mesh): from 9 s (bands at 195 k-points) to 27 s (bands at 320 k-points) on 4 vCPUs (Intel Xeon), summing to 2.2 min.", "r²SCAN single point with band energies (4 atoms, 8×8×8 k-mesh, bands at 1,240 k-points): 15 s on 16 vCPUs (Intel Xeon).", "BoltzTraP2, band interpolation and Boltzmann transport, 5 runs (4 atoms, 3 bands): from 8 s (195 irreducible k-points) to 21 s (1,240 irreducible k-points) on 4 vCPUs (Intel Xeon), summing to 57 s.", "Together these used 17 vCPU-minutes."]}}